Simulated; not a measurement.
{"formula": "NbB2", "space_group": "P6/mmm", "property": "Raman spectrum", "method": {"name": "harmonic modes at Γ, from force constants by perturbation theory in r²SCAN", "program": "The DFT code, with our own scripts for the modes and their symmetries", "known_error": "In our tests on 8 metals, half of 23 measured Raman lines were met within 2.1%, but three were 13 to 15% off."}, "notes": ["The lines' areas aren't calculated.", "The k-points can move a metal's low modes far: in our tests a denser mesh raised one by half in one metal, and made a large imaginary one real in another."], "caution": "Some of these results are doubtful; see the notes after them.", "structure": {"cell": {"a": 3.103, "c": 3.322}, "sites": [["Nb", "1a", 0, 0, 0], ["B", "2d", "1/3", "2/3", 0.5]], "relaxed_in": "r²SCAN", "starting_structure": "a calculated one from the Materials Project"}, "values": {"lines_allowed_by_symmetry": 1, "strongest_line_cm-1": 801, "strongest_line_percent_of_area": null, "strongest_line_efficiency_1e-9_per_cm_per_sr": null, "total_efficiency_1e-9_per_cm_per_sr": null, "lines": [{"frequency_cm-1": 801, "symmetry": "E2g", "kinetic_energy_and_motion": "B 100%; stretches B–B"}], "optical_modes_by_where_symmetry_allows_them": {"Raman": "E2g", "infrared": "A2u + E1u", "neither Raman nor infrared": "B1g"}}, "ground_state": {"method": "r²SCAN", "program": "dft", "energy_above_hull_meV_per_atom": 0, "magnetic_order": "none"}, "notes_on_the_results": {"notes": ["In r²SCAN the crystal has no gap, so any laser would be in resonance.", "A separate calculation of its harmonic spectrum, by frozen waves, found no imaginary mode at its own wavevectors."]}, "run_times": {"this_property": ["r²SCAN DFPT Γ-point phonons with their ground state (3 atoms, 8,820 k-points): 46 s on 16 vCPUs (AMD EPYC)."]}}